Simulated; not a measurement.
{"subject": "Segregation of W to the coincidence interface of Ru(0001) with N-terminated WC-type TaN(0001)", "series": ["Guests at the coincidence interface of Ru(0001) with N-terminated WC-type TaN(0001), in which the guest changes", "W at the interfaces of Ru (hcp), in which the other material or the faces that meet changes"], "method": "Plane-wave PAW r²SCAN, at a cutoff of 510 eV, with no spin–orbit coupling, zero-point energy or entropy. The periodic cell has 187 sites and one guest for every 1.01 nm² of the interface, 10.8 Å from its images. Its size is fixed, and its second interface, whose atoms are held, is 12.3 Å away across the Ru. The learned potential PET-MAD proposed forms at the interface from 27 starts. r²SCAN relaxed 7 of those forms, mostly the likeliest to be lowest. The perfect crystal, in a cell of 96 sites, was searched likewise. The starts had the guest both on sites and in holes, and an atom that it replaces goes to the perfect crystal. A guest beside a vacancy wasn't tried, and a large one may lie lower there. Nor was it tried on the sites of the TaN or inside that, where it may lie lower. Relaxations ran to 0.015 eV/Å, looser than the program's default, on 4 k-points with a Gaussian smearing of 0.25 eV. Each energy is a single point on 25 k-points, at a smearing of 0.15 eV, with a search for lower electronic states, extrapolated to no smearing. In those the program solves a few k-points and interpolates to the rest, which isn't its default, and the search's trials take a coarser mesh. The other cells' meshes are about as dense. The other methods are such single points on r²SCAN's lowest structures, scaled to their own volume of Ru: PBEsol (480 eV, lengths × 0.9954) and RPBE (480 eV, lengths × 1.0116). Neighbours are an element's atoms up to 1.25 times as far as its nearest. A segregation energy is a form's energy less that of the guest's lowest form in the perfect crystal, so a negative one means that the interface binds it. Whether the guest would dissolve or precipitate isn't tested.", "known_errors": "In our tests on 6 cases at interfaces, twice the area moved the lowest segregation energy by 0.04 eV on average (8% of the mean size, and at most 0.11 eV), and the change in the work of separation by 0.07 eV on average (8% of the mean size, and at most 0.18 eV). Harder searches on other potentials found a form over 0.05 eV lower, in the bulk or at the interface, in none of 20 random cases, and on the faces in 4 of 20. None of those tests had a compound wire or SiO2. ", "lab_check": "Too few measurements could be compared to pass or fail our segregation energies at interfaces. Against the only one, a loosely measured enthalpy at Al's interface with Al₂O₃, r²SCAN bound the guest too weakly, by 57% of the measured size.", "clean_interface": {"method": "r²SCAN", "surface_cells_of_wire_and_partner": [16, 13], "angle_between_their_shortest_lattice_vectors_deg": 13.9, "wire_strain_percent": 0, "partner_principal_strains_percent": [2.2, 2.2], "wire_thickness_A": 12.3, "partner_thickness_A": 10.0, "wire_atoms_in_a_full_layer": 16, "wire_atoms_added_at_the_interface": 0, "wires_outer_layers": [{"atoms": 16, "spacing_from_the_partners_first_layer_A": 1.81}], "pairs_across_the_interface": {"Ru-N": {"shortest_A": 1.97, "within_2.6_A": {"pairs_per_nm2": 18.7, "mean_A": 2.11}}, "Ru-Ta": {"shortest_A": 2.98, "within_3.79_A": {"pairs_per_nm2": 35.5, "mean_A": 3.43}}}, "work_of_separation_J_m2": 3.05, "work_of_parting_one_layer_within_the_wire_J_m2": 5.81, "found_by": "learned potentials' searches over translations and the number of the wire's atoms, with the lowest forms relaxed in r²SCAN. The orientation and termination were chosen, and the interface was kept sharp."}, "in_the_perfect_crystal": [{"form": "in place of Ru", "r²SCAN": {"site_without_the_guest": {"neighbours": "12 Ru at a mean 2.67 Å", "Voronoi_volume_A3": 13.5}, "guest_to_neighbours_A": {"Ru": [2.65, 2.65, 2.65, 2.65, 2.65, 2.65, 2.72, 2.72, 2.72, 2.72, 2.72, 2.72]}, "guest_Voronoi_volume_A3": 13.7, "largest_move_of_the_host_A": 0.02, "guest_Bader_charge_e": 0.91, "guest_Hirshfeld_moment_muB": 0.0}, "PBEsol": {"guest_Hirshfeld_moment_muB": 0.0}, "RPBE": {"guest_Hirshfeld_moment_muB": 0.0}}], "at_the_interface": [{"form": "in place of Ru, 0.9 Å from the plane", "such_places_per_nm2": 2.96, "r²SCAN": {"site_without_the_guest": {"neighbours": "1 N at a mean 2.17 Å and 9 Ru at a mean 2.65 Å", "Voronoi_volume_A3": 12.7}, "guest_off_that_site_A": 0.45, "guest_to_neighbours_A": {"N": [2.05, 2.27, 2.29], "Ru": [2.62, 2.69, 2.72, 2.76, 2.8, 2.84, 2.85, 2.87, 2.91]}, "guest_Voronoi_volume_A3": 12.4, "largest_move_of_the_host_A": 0.17, "guest_Bader_charge_e": 1.35, "guest_Hirshfeld_moment_muB": 0.0, "segregation_energy_eV": -0.7}, "PBEsol": {"guest_Hirshfeld_moment_muB": 0.0}, "RPBE": {"guest_Hirshfeld_moment_muB": 0.0}}, {"form": "in place of Ru, 0.9 Å from the plane", "such_places_per_nm2": 2.96, "r²SCAN": {"site_without_the_guest": {"neighbours": "1 N at a mean 2.12 Å and 9 Ru at a mean 2.69 Å", "Voronoi_volume_A3": 12.8}, "guest_to_neighbours_A": {"N": [2.11, 2.31, 2.37], "Ru": [2.61, 2.72, 2.73, 2.73, 2.75, 2.76, 2.78, 2.78, 2.86], "Ta": [2.87]}, "guest_Voronoi_volume_A3": 12.4, "largest_move_of_the_host_A": 0.17, "guest_Bader_charge_e": 1.29, "guest_Hirshfeld_moment_muB": 0.0, "segregation_energy_eV": -0.67}}, {"form": "in place of Ru, 0.8 Å from the plane (the tightest site)", "such_places_per_nm2": 2.96, "r²SCAN": {"site_without_the_guest": {"neighbours": "2 N at a mean 2.23 Å, 9 Ru at a mean 2.69 Å and 3 Ta at a mean 3.49 Å", "Voronoi_volume_A3": 12.6}, "guest_to_neighbours_A": {"N": [2.11, 2.16], "Ru": [2.64, 2.67, 2.67, 2.68, 2.72, 2.74, 2.76, 2.77, 2.84]}, "guest_Voronoi_volume_A3": 12.5, "largest_move_of_the_host_A": 0.08, "guest_Bader_charge_e": 1.26, "guest_Hirshfeld_moment_muB": 0.0, "segregation_energy_eV": -0.6}}, {"form": "in place of Ru, 3.0 Å from the plane", "such_places_per_nm2": 0.99, "r²SCAN": {"site_without_the_guest": {"neighbours": "12 Ru at a mean 2.65 Å", "Voronoi_volume_A3": 13.2}, "guest_to_neighbours_A": {"Ru": [2.56, 2.57, 2.57, 2.66, 2.66, 2.66, 2.72, 2.72, 2.72, 2.73, 2.73, 2.73]}, "guest_Voronoi_volume_A3": 13.4, "largest_move_of_the_host_A": 0.02, "guest_Bader_charge_e": 1.0, "guest_Hirshfeld_moment_muB": 0.0, "segregation_energy_eV": -0.42}}, {"form": "in place of Ru, 3.0 Å from the plane", "such_places_per_nm2": 2.96, "r²SCAN": {"site_without_the_guest": {"neighbours": "12 Ru at a mean 2.66 Å", "Voronoi_volume_A3": 13.3}, "guest_to_neighbours_A": {"Ru": [2.53, 2.6, 2.67, 2.67, 2.67, 2.68, 2.7, 2.71, 2.71, 2.72, 2.74, 2.75]}, "guest_Voronoi_volume_A3": 13.5, "largest_move_of_the_host_A": 0.05, "guest_Bader_charge_e": 0.97, "guest_Hirshfeld_moment_muB": 0.0, "segregation_energy_eV": -0.33}}, {"form": "in place of Ru, 1.0 Å from the plane", "such_places_per_nm2": 0.99, "r²SCAN": {"site_without_the_guest": {"neighbours": "1 N at a mean 1.97 Å and 9 Ru at a mean 2.65 Å", "Voronoi_volume_A3": 12.6}, "guest_to_neighbours_A": {"N": [1.96], "Ru": [2.61, 2.61, 2.61, 2.69, 2.69, 2.7, 2.7, 2.7, 2.7]}, "guest_Voronoi_volume_A3": 12.8, "largest_move_of_the_host_A": 0.02, "guest_Bader_charge_e": 1.19, "guest_Hirshfeld_moment_muB": 0.0, "segregation_energy_eV": -0.3}}, {"form": "in place of Ru, 3.0 Å from the plane (the roomiest site)", "such_places_per_nm2": 2.96, "r²SCAN": {"site_without_the_guest": {"neighbours": "12 Ru at a mean 2.67 Å", "Voronoi_volume_A3": 13.5}, "guest_to_neighbours_A": {"Ru": [2.58, 2.65, 2.67, 2.67, 2.68, 2.68, 2.7, 2.71, 2.71, 2.71, 2.72, 2.73]}, "guest_Voronoi_volume_A3": 13.7, "largest_move_of_the_host_A": 0.04, "guest_Bader_charge_e": 0.95, "guest_Hirshfeld_moment_muB": 0.0, "segregation_energy_eV": -0.29}}], "lowest_form": {"segregation_energy_eV": {"r²SCAN": -0.7, "PBEsol": -0.79, "RPBE": -0.6}, "agreement": "The methods agree on the sign. In r²SCAN, PBEsol and RPBE the interface binds the guest. They span 0.19 eV, or 24% of the largest."}, "cohesion": {"method": "The cell is parted between its two materials by 13 Å of vacuum, with a dipole correction, and relaxed. The change in the work of separation is the guest's energy on the faces less that in its lowest form at the interface (Rice and Wang's measure), so a positive one strengthens it and a negative one embrittles it. This is ideal brittle parting, with no plasticity, and it matters only as far as the guest gathers there. r²SCAN relaxed 3 of the potential's forms on the faces. The two materials stay joined at the cell's second interface.", "lab_check": "This sort missed its lab check, of the sign of a guest's effect on adhesion. With the guest in the lowest form that counted on either face, r²SCAN (in some cases r²SCAN+rVV10) had the right sign in 12 of 13 cases where it lowers a measured adhesion, and in 6 of 11 where it raises one (3 of 11 before we found values on oxides' faces unsound, and stopped counting them). With the guest kept on the wire's face those were 9 of 13 and 9 of 11. Most of the measurements are loose, and a bare face can be far more reactive than a real one.", "doubts": ["Some of these results are doubtful; see the notes after them."], "with_the_guest_on_the_face_of_the_wire": {"form": "in place of Ru, 2.0 Å beneath the outermost plane of the face of Ru", "r²SCAN": {"site_without_the_guest": {"neighbours": "12 Ru at a mean 2.65 Å", "Voronoi_volume_A3": 13.2}, "guest_to_neighbours_A": {"Ru": [2.57, 2.57, 2.57, 2.68, 2.68, 2.68, 2.71, 2.72, 2.72, 2.72, 2.72, 2.72]}, "guest_Voronoi_volume_A3": 13.4, "largest_move_of_the_host_A": 0.02, "guest_Bader_charge_e": 1.0, "guest_Hirshfeld_moment_muB": 0.0, "change_in_work_function_eV": -0.05, "segregation_energy_eV": -0.43}, "PBEsol": {"guest_Hirshfeld_moment_muB": 0.0}, "RPBE": {"guest_Hirshfeld_moment_muB": 0.0}, "change_in_work_of_separation_eV_per_guest": {"r²SCAN": 0.27, "PBEsol": 0.41, "RPBE": 0.22}, "at_this_coverage": {"r²SCAN": {"J_m2": 0.04, "percent_of_the_clean_work": 1.4}}, "agreement": "The methods agree on the sign. In r²SCAN, PBEsol and RPBE it raises the work of separation of the interface. They span 0.19 eV, or 46% of the largest."}, "with_the_guest_on_the_face_of_the_other_material": {"form": "added, 0.9 Å beyond the outermost plane of the face of TaN", "r²SCAN": {"guest_to_neighbours_A": {"N": [1.88, 1.88, 1.88]}, "largest_move_of_the_host_A": 0.2, "guest_Bader_charge_e": 1.64, "guest_Hirshfeld_moment_muB": 0.31, "change_in_work_function_eV": -1.08, "segregation_energy_eV": -0.01}, "PBEsol": {"guest_Hirshfeld_moment_muB": 0.0}, "RPBE": {"guest_Hirshfeld_moment_muB": 0.0}, "change_in_work_of_separation_eV_per_guest": {"r²SCAN": 0.69, "PBEsol": 0.76, "RPBE": 0.77}, "at_this_coverage": {"r²SCAN": {"J_m2": 0.11, "percent_of_the_clean_work": 3.6}}, "agreement": "The methods agree on the sign. In r²SCAN, PBEsol and RPBE it raises the work of this parting, which isn't the easiest. They span 0.08 eV, or 10% of the largest."}, "notes_on_the_results": {"doubts": ["In r²SCAN, on the faces, the final single point has forces of up to 0.30 eV/Å, so the form may lie somewhat lower.", "So its faces are metastable, and the value of a guest that disturbs them is unsure by up to about 0.5 eV."]}}, "structure": {"about": "The lowest form at the interface, relaxed in r²SCAN, in Å, from the guest outwards. The interface is normal to z.", "cell": [[10.817, 0.0, 0.0], [-5.409, 9.368, 0.0], [-5.409, 3.123, 22.328]], "atoms": "W 0.00 0.00 0.00; N -1.42 0.42 1.42; N 0.65 -1.65 1.43; N 1.42 1.17 1.36; Ru 1.21 -2.28 -0.45; Ru 2.67 0.05 -0.36; Ru 1.35 2.31 -0.44; Ru -2.73 0.12 -0.33; Ru -1.48 -2.34 -0.40; Ru -1.36 2.46 -0.39; Ru 1.29 -0.71 -2.45; Ru -1.40 -0.71 -2.39; Ru -0.07 1.60 -2.42; Ta -0.99 -1.22 2.68; Ta -0.18 1.67 2.65; Ta 1.92 -0.50 2.64; N -2.21 -2.41 1.48; N -0.61 3.35 1.41; N 3.57 -0.98 1.36; Ru -0.08 -3.07 -2.50; Ru 2.65 1.61 -2.46; Ru -2.76 1.61 -2.44; Ta -3.08 0.92 2.65; N -1.40 0.45 4.13; Ta 1.10 -3.36 2.63; Ta 2.71 2.38 2.64; N 0.70 -1.70 4.12; N 1.50 1.18 4.11; Ru -0.08 0.06 -4.53; N -4.31 -0.26 1.39; Ru 3.95 -2.27 -0.31; Ru -0.08 -4.62 -0.44; N -3.54 2.59 1.51; Ru 4.06 2.35 -0.42; Ru 4.00 -0.73 -2.43; Ru -4.04 2.45 -0.41; Ru 2.66 -3.07 -2.46; Ru -2.78 -3.06 -2.46; Ru -4.11 -0.72 -2.42; Ru 1.28 3.97 -2.44; Ru -1.41 3.97 -2.43; N 2.35 4.09 1.50; N 2.73 -3.91 1.48; Ta -3.91 -1.94 2.61; Ta -2.25 3.80 2.64; Ta -1.82 -4.09 2.63; Ru 2.63 -4.56 -0.40; N -2.24 -2.43 4.12; Ru 1.27 -2.28 -4.59; Ta 0.65 4.54 2.62; Ru 2.64 0.06 -4.58; Ru -1.44 -2.28 -4.58; Ru 1.28 2.41 -4.57; N -0.58 3.34 4.11; Ru -2.78 0.06 -4.57; Ru -1.44 2.41 -4.56; Ru -5.40 0.10 -0.35; Ta 3.99 -2.66 2.61; Ta 4.82 0.21 2.61; N 3.59 -0.98 4.09; Ta -0.98 -1.23 5.53; Ta -0.15 1.65 5.53; Ta 1.94 -0.51 5.52; N -4.32 -0.27 4.09; N -3.49 2.60 4.12; Ru -5.47 1.61 -2.47; N 2.33 4.06 4.11; Ru -4.12 3.96 -2.48; N 2.76 -3.87 4.11; Ta -3.06 0.93 5.52; Ru 3.98 -2.28 -4.58; Ru -0.08 -4.62 -4.61; Ru 3.99 2.41 -4.59; Ta 1.11 -3.39 5.51; Ta -5.17 3.09 2.63; N 5.65 -3.16 1.33; Ta 2.76 2.37 5.52; Ru 5.34 -3.06 -2.42; Ru -4.13 2.41 -4.58; Ru 1.25 -0.70 -6.72; Ru -0.10 1.63 -6.70; N -6.46 1.93 1.50; Ru -1.45 -0.71 -6.72; Ru 2.62 -4.61 -4.58; Ru 5.33 0.06 -4.57; Ta -3.90 -1.95 5.51; Ta -2.23 3.81 5.52; N -1.38 0.45 6.94; Ru 5.37 -4.67 -0.29; Ru 6.72 -2.33 -0.34; N 0.71 -1.70 6.91; Ta 0.68 4.53 5.51; N 1.52 1.18 6.94; Ta 4.01 -2.67 5.51; Ru 2.60 1.63 -6.71; Ru -0.10 -3.05 -6.75; Ru -2.79 1.63 -6.71; N -5.56 4.79 1.53; N 5.66 -3.15 4.08; N -2.23 -2.43 6.92; N -0.56 3.32 6.94; Ru 3.97 -0.71 -6.72; Ru 2.61 -3.04 -6.74; N -6.41 1.89 4.11; N 3.61 -0.99 6.93; Ta -5.97 0.21 5.51; Ta -5.14 3.09 5.51; N -3.47 2.59 6.91; N -4.30 -0.28 6.93; Ru -6.83 3.96 -2.49; Ru 5.33 -4.61 -4.57; Ru 6.68 -2.28 -4.58; N -5.56 4.78 4.12; Ta -0.94 -1.23 8.41; Ta -0.13 1.64 8.44; Ta 1.96 -0.50 8.40; Ru 1.26 -5.39 -6.76; Ru 5.32 1.63 -6.74; Ru -0.12 0.08 -8.82; Ta -3.03 0.90 8.40; Ru 5.30 -3.05 -6.72; Ta 1.14 -3.41 8.39; Ru 2.60 0.08 -8.84; N -2.63 5.49 6.91; Ru 1.24 2.41 -8.82; Ru 1.23 -2.26 -8.87; Ru -1.47 2.43 -8.82; Ru -1.49 -2.28 -8.87; Ru -2.83 0.07 -8.84; Ru 8.05 -4.72 -0.39; Ta -3.88 -1.96 8.41; Ta -2.21 3.78 8.41; Ru 3.96 -5.40 -6.72; Ru 6.67 -0.72 -6.72; N 5.67 -3.16 6.93; Ta 0.68 4.53 8.40; N -6.39 1.88 6.91; Ta 4.03 -2.67 8.41; N 0.75 -1.76 9.53; N -1.41 0.39 9.65; N 1.59 1.16 9.65; Ru 3.94 -2.25 -8.87; Ru 3.96 2.41 -8.86; Ru -0.11 -4.60 -8.89; N -5.55 4.77 6.90; N -2.19 -2.45 9.54; Ru -4.17 2.42 -8.87; N -0.57 3.37 9.65; Ta -5.94 0.20 8.41; Ta -5.13 3.07 8.39; Ru 2.59 -4.58 -8.86; Ru 5.31 0.07 -8.87; Ru 8.03 -4.62 -4.59; N 3.62 -0.98 9.64; N -3.51 2.59 9.53; Ta -7.22 5.26 5.51; N -4.28 -0.29 9.64; Ru 6.66 -5.40 -6.72; Ru 8.00 -3.06 -6.74; Ru -0.13 1.64 -10.86; Ru 1.28 -0.64 -10.89; Ru -1.42 -0.75 -10.90; Ru 5.29 -4.60 -8.83; Ru 6.64 -2.27 -8.87; N -2.64 5.47 9.54; Ru 2.59 1.72 -10.90; Ru -2.81 1.57 -10.89; Ru -0.10 -3.04 -10.95; N -5.14 -3.17 9.64; N -6.37 1.91 9.54; Ru 3.95 -0.60 -10.94; N -8.48 4.06 6.91; Ru 2.53 -3.00 -11.01; Ta -8.06 2.38 8.41; N -5.54 4.77 9.49; Ta -7.21 5.26 8.39; Ru 1.21 -5.40 -10.95; Ru 5.34 1.66 -11.01; Ru 5.18 -3.07 -10.94; Ru 9.37 -5.40 -6.76; Ru 3.85 -5.41 -10.90; Ru 8.00 -4.61 -8.87; Ru 6.71 -0.77 -10.94; N -8.44 4.10 9.53; Ru 6.55 -5.37 -10.89; Ru 7.97 -3.10 -11.01; Ru 9.33 -5.36 -10.95"}, "run_times": ["relaxations with the learned potential PET-MAD, which propose the guest's sites, 3 runs (96 to 187 atoms): 101 to 262 s each on 16 vCPUs (AMD EPYC, Intel Xeon).", "r²SCAN relaxation, 4 runs (96 to 97 atoms): 80 to 1,221 s each on 8 vCPUs (AMD EPYC).", "r²SCAN single point, with a search for lower electronic states, in the DFT code, 2 runs (96 atoms): 664 to 970 s each on 8 vCPUs (AMD EPYC).", "PBEsol stresses of the perfect crystal, for its lattice, in the DFT code (2 atoms): 13 s on 16 vCPUs (AMD EPYC).", "PBEsol single point, with a search for lower electronic states, in the DFT code, 2 runs (96 atoms): 578 to 595 s each on 8 vCPUs (AMD EPYC).", "RPBE stresses of the perfect crystal, for its lattice, in the DFT code (2 atoms): 13 s on 16 vCPUs (AMD EPYC).", "RPBE single point, with a search for lower electronic states, in the DFT code, 2 runs (96 atoms): 588 to 610 s each on 8 vCPUs (AMD EPYC).", "r²SCAN relaxation, 9 runs (187 atoms): 309 to 641 s each on 16 vCPUs (AMD EPYC, Intel Xeon).", "r²SCAN single point, with a search for lower electronic states, in the DFT code, in which at least one calculation stopped for want of memory, 3 runs (187 atoms): 112 to 2,341 s each on 16 vCPUs (AMD EPYC).", "r²SCAN single point, with a search for lower electronic states, in the DFT code, 2 runs (187 atoms): 135 to 385 s each on one H200.", "r²SCAN single point, with a search for lower electronic states, in the DFT code, 5 runs (187 atoms): 2,152 to 4,224 s each on 16 vCPUs (AMD EPYC, Intel Xeon).", "r²SCAN single point, with a search for lower electronic states, in the DFT code, 2 runs (187 atoms): 1,531 to 1,586 s each on 32 vCPUs (AMD EPYC, Intel Xeon).", "PBEsol single point, with a search for lower electronic states, in the DFT code, 4 runs (187 to 188 atoms): 42 to 64 s each on one H100.", "PBEsol single point, with a search for lower electronic states, in the DFT code, 2 runs (187 atoms): 44 to 80 s each on one H200.", "RPBE single point, with a search for lower electronic states, in the DFT code, 4 runs (187 to 188 atoms): 50 to 69 s each on one H100.", "RPBE single point, with a search for lower electronic states, in the DFT code, 2 runs (187 atoms): 51 to 85 s each on one H200.", "r²SCAN relaxation (187 atoms): 21 s on one H200.", "r²SCAN relaxation, 4 runs (187 to 188 atoms): 20 to 35 s each on one H100.", "r²SCAN single point, with a search for lower electronic states, in the DFT code, 3 runs (187 to 188 atoms): 329 to 732 s each on one H100."]}